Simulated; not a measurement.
{"formula": "TiPt3", "space_group": "P6_3/mmc", "property": "Seebeck coefficient against doping and temperature", "of": {"carriers": "electrons"}, "method": {"name": "Boltzmann equation at a constant relaxation time, on r²SCAN's bands with spin–orbit coupling", "program": "The DFT code and BoltzTraP2 26.3.1", "known_error": "In our tests on six undoped semimetals at 300 K, it had the wrong sign in four, and missed the measured coefficients by 9 to 177 μV/K. In later tests with the DFT code on ScAs and WSi₂, whose bands overlap by over 1 eV, it had the right signs, and missed their small coefficients by up to 7 μV/K. Our only test on a doped crystal whose bands overlap by over 0.1 eV in r²SCAN was Cu₃SbSe₄, which is really a semiconductor, and there it missed measured coefficients by up to 340 μV/K. Our checks add no k-points between the lines that a note describes, so a value can occasionally be off by several times what they show, above all where many bands cross near an edge, as in a supercell."}, "notes": ["Each mass is that of one parabolic band with as many electrons and the same conductivity or Seebeck coefficient. Those are of the electrons alone, and count the undoped crystal's own among them.", "The values without an axis are for grains of all orientations side by side.", "While one sign of carrier conducts, the coefficient depends on how the relaxation time changes with energy, and not on its length. The second set of values has scattering in proportion to the density of states, which in doped crystals missed measurements by more, nearly always falling short, and sometimes had the wrong sign. Among undoped semimetals it had the measured sign in CoSi, NbP, NbAs, TaAs and ScAs, but on r²SCAN's bands not in Fe₂VAl.", "Doping only moves the Fermi level in the static crystal's bands, which is crude at 10²¹ per cm³. Phonon drag and polarons are left out, and whether the crystal can be so doped or so heated isn't calculated."], "caution": "Some of these results are doubtful; see the notes after them.", "values": {"net_doping_per_cm3": [1e+18, 1e+19, 1e+20, 1e+21], "seebeck_coefficient_microvolt_per_K": {"300 K": [-8, -8, -13, -33], "600 K": [24, 23, 18, -24], "900 K": [42, 42, 39, 8]}, "seebeck_coefficient_with_scattering_by_density_of_states_microvolt_per_K": {"300 K": [1, 2, 8, 38], "600 K": [10, 10, 11, 18], "900 K": [21, 21, 21, 19]}, "seebeck_coefficient_by_axis_microvolt_per_K": {"a": {"300 K": [32, 31, 23, -42], "600 K": [57, 57, 51, -13], "900 K": [64, 63, 60, 20]}, "c": {"300 K": [-46, -46, -45, -26], "600 K": [-19, -19, -22, -34], "900 K": [10, 10, 8, -9]}}, "conductivity_over_relaxation_time_1e18_per_ohm_m_s": {"300 K": [30, 30, 31, 38], "600 K": [40, 40, 40, 42], "900 K": [53, 53, 53, 52]}, "conductivity_over_relaxation_time_by_axis_1e18_per_ohm_m_s": {"a": {"300 K": [22, 22, 21, 23], "600 K": [34, 34, 33, 32], "900 K": [48, 48, 47, 44]}, "c": {"300 K": [46, 47, 49, 67], "600 K": [53, 53, 54, 62], "900 K": [64, 64, 64, 66]}}, "undoped_seebeck_coefficient_microvolt_per_K": {"300 K": -8, "600 K": 24, "900 K": 42}, "undoped_seebeck_coefficient_with_scattering_by_density_of_states_microvolt_per_K": {"300 K": 1, "600 K": 10, "900 K": 21}, "undoped_seebeck_coefficient_by_axis_microvolt_per_K": {"a": {"300 K": 32, "600 K": 57, "900 K": 64}, "c": {"300 K": -46, "600 K": -19, "900 K": 10}}, "undoped_conductivity_over_relaxation_time_1e18_per_ohm_m_s": {"300 K": 30, "600 K": 40, "900 K": 53}, "undoped_conductivity_over_relaxation_time_by_axis_1e18_per_ohm_m_s": {"a": {"300 K": 22, "600 K": 34, "900 K": 48}, "c": {"300 K": 46, "600 K": 53, "900 K": 64}}, "undoped_carriers_of_each_sign_per_cm3": {"300 K": 3.5e+20, "600 K": 6.7e+20, "900 K": 1.1e+21}, "fermi_level_above_the_conduction_band_bottom_eV": {"300 K": [0.09, 0.09, 0.1, 0.15], "600 K": [0.08, 0.08, 0.09, 0.14], "900 K": [0.08, 0.08, 0.09, 0.13]}, "conductivity_mass_in_electron_masses": {"300 K": [0.87, 0.88, 0.91, 1.3], "600 K": [1.3, 1.3, 1.3, 1.5], "900 K": [1.6, 1.6, 1.7, 1.8]}, "seebeck_mass_in_electron_masses": {"300 K": [2.0, 2.0, 2.1, 3.0], "600 K": [2.6, 2.6, 2.7, 2.9], "900 K": [2.8, 2.8, 2.8, 2.8]}, "highest_power_factor_over_relaxation_time_1e10_W_per_m_K2_s": {"300 K": 4.0, "600 K": 2.3}, "doping_at_that_power_factor_per_cm3": {"300 K": 1e+21, "600 K": 1e+21}, "seebeck_coefficient_at_that_power_factor_microvolt_per_K": {"300 K": -33, "600 K": -24}, "overlap_of_these_bands_eV": 0.37}, "structure": {"cell": {"a": 5.552, "c": 9.034}, "sites": [["Ti", "2a", 0, 0, 0], ["Ti", "2c", "1/3", "2/3", 0.25], ["Pt", "6g", 0.5, 0, 0], ["Pt", "6h", 0.8332, 0.6664, 0.25]], "relaxed_in": "r²SCAN", "starting_structure": "a calculated one from the Materials Project"}, "ground_state": {"method": "r²SCAN", "program": "dft", "energy_above_hull_meV_per_atom": 0, "magnetic_order": "none"}, "notes_on_the_results": {"notes": ["The undoped crystal's own electrons and holes change the coefficient by 10 μV/K or more up to 10²¹ per cm³ at 300 K, up to 10²¹ at 600 K and up to 10²¹ at 900 K, and the second set's often at heavier doping and lower temperature too. Those values, of which some even have their sign reversed, hang on the overlap, and on giving electrons and holes the same relaxation time.", "The bands have an overlap of 0.37 eV, against an overlap of 0.56 eV without spin–orbit coupling. A narrow gap or an overlap can change much with the method, and these results with it.", "Within 0.3 eV of their bottom, the conduction bands have minima at K (2 valleys), at L (3 valleys, shared by 2 bands, 0.14 eV higher) and at Γ (one valley, shared by 2 bands, 0.23 eV higher). Valleys with a barrier of under 15 meV between them count as one. Where two bands cross, the interpolation can make the crossing look like a valley.", "The sums count the calculated bands' states within 1.2 eV of the band edges, with BoltzTraP2's limit on the Fermi function's argument (fd._FD_XMAX) set to 60. For the second set, our script finds the mean squared velocity at each energy in bins of 0.005 meV, on up to eight randomly shifted k-meshes.", "BoltzTraP2 interpolated the bands from 1,967 k-points that symmetry leaves distinct, and misses further points near the edges by about 1 meV. The crystal's lattice planes lie up to 9.0 Å apart, so each k-point near a band edge was put on a line of 16 across the zone, at right angles to those planes. As a check, the sums were repeated with lines of half as many, and with a Fourier series that is smoother from one line to the next, and on a coarser mesh of the interpolated bands, each time with other random shifts. That changes the given tables of Seebeck coefficients and conductivities by 2% or less, with a coefficient's size taken as at least 86 μV/K and at most 500.", "If the real crystal has a gap, even HSE06 may leave it too narrow or closed, since the structure was relaxed without one, which can move the bonds that set it.", "The undoped values hang on the overlap, and the coefficient above all on the assumption that electrons and holes have the same relaxation time. At 300 K the two sets disagree even in its sign, so the bands alone don't settle it.", "The highest power factor is sought among the dopings of 10¹⁷ to 10²¹ per cm³ that give the coefficient the carriers' own sign, and leave the Fermi level within 0.5 eV of the overlap. At 300 and 600 K it is still rising at one of those limits. At 900 K there is no such doping. At 300 and 600 K its coefficient is under 100 μV/K in size, so the carriers' own conduction of heat would leave a poor thermoelectric."]}, "run_times": {"this_property": ["r²SCAN+SOC single point with band energies, 6 runs (16 atoms, 320 k-points): from 33 s (bands at 24 k-points) to 2.1 min (bands at 101 k-points) on 16 vCPUs, summing to 7.8 min.", "r²SCAN+SOC single point with band energies, 10 runs (16 atoms, 320 k-points): from 84 s to 9.9 min (both of those: bands at 141 k-points) on 16 vCPUs (Intel Xeon), summing to 37 min.", "BoltzTraP2, band interpolation and Boltzmann transport, 4 runs (16 atoms, 29 bands): from 88 s (1,743 irreducible k-points) to 2.5 min (1,967 irreducible k-points) on 4 vCPUs (AMD EPYC), summing to 8.1 min.", "BoltzTraP2, band interpolation and search for valleys (16 atoms, 29 bands, 564 irreducible k-points): 12 s on 4 vCPUs (AMD EPYC).", "Together these used 12 vCPU-hours."]}}